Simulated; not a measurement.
{"step": "CH3C* → CH3* + C*", "face": "CoSi(100)", "about": "Part of a network of reactions for the thermal atomic layer deposition of CoSi on itself. The slab was cut from the crystal at rev-vdW-DF2's lattice (a = 4.419 Å), and is 7.5 Å thick, with its lowest 50% of atoms held and Co and Si outermost. In rev-vdW-DF2 it had the lowest surface energy, by only 1 to 3%, of 29 endings of 6 low-index faces that aren't polar, each in its smallest cell, at chemical potentials midway between those of the film's equilibria with its two neighbouring solids. In rev-vdW-DF2's tests of this slab with Cl, CO and an adatom, a finer k-mesh than the energies' moved an energy of adsorption by up to 0.008 eV (0.5%), a wider cell (where the site was the same) by 0.005 eV (0.3%), and more held layers by 0.01 eV (0.7%), where the percentages are of those energies' mean size. The clean slab has no moment in rev-vdW-DF2, but r²SCAN+rVV10 has a magnetic state that is 20 meV an atom lower, which isn't used.", "method": "Plane-wave PAW DFT in our DFT code. rev-vdW-DF2 made the structures and vibrations, from starts that learned potentials proposed, and r²SCAN+rVV10, optB88-vdW and RPBE are single points on those structures. optB88-vdW is close kin to rev-vdW-DF2, so their agreement shows little, and RPBE has no dispersion, so it binds large fragments too weakly. A star marks what is adsorbed. Each fragment is alone in its cell on a clean face, where a film that grows is crowded and rough. Energies are electronic, with no zero-point energy unless they say so. The slab is Co48Si48, with its lowest 48 atoms held, in a cell of 1.17 nm² by 22.5 Å, with a dipole correction. Its k-mesh is 2×2 shifted for structures and 3×3 for energies, which are extrapolated from a Gaussian smearing of 0.2 eV. Each energy had a search for lower electronic states. rev-vdW-DF2's also tested for a magnet, and the other methods have spin only where it found one. Wavenumbers are with the slab held still, so by the reduced mass the stretch of a bond to one of its atoms is too low, by up to about half where that atom is much the lighter. Reactants and products are each at their lowest found, and apart, from runs that aren't among those timed here. Atoms count as bonded within 1.22 times the sum of their covalent radii plus 0.1 Å, and hollows of different stacking aren't told apart.", "search": "The learned potential PET-MAD began 18 scans and 40 guesses with the bonds half made, and refined the lowest, which it also tried at 24 other places. Another learned potential climbed from 32 copies of the lowest tops. DFT tried 4 of the lowest paths, and a lower one may exist. Moves between sites and conformers are taken to be faster than the step. One calculator jumped between all these structures, which is the likely cause of any warning on its trajectory's energy.", "known_errors": ["Against 15 barriers of small molecules on Ru, Rh, Ir and NiAl, derived from measurements (three are those of functionals that match molecular beams, one of them RPBE), the mean absolute error was 0.41 eV (46% of the mean size) in rev-vdW-DF2, 0.50 (55%) in r²SCAN+rVV10, 0.35 (39%) in optB88-vdW and 0.16 (18%) in RPBE. On average rev-vdW-DF2 put the 7 from the gas 0.56 eV (77%) too low, the 5 splittings on the surface 0.29 eV (31%) too low and the 3 recombinations 0.28 eV (22%) too high. In rev-vdW-DF2, 29 differences between them of over 0.2 eV (0.87 on average) were 58% off, and 86% had the right sign. So rev-vdW-DF2 missed our pass mark (0.2 eV and 25%, with differences under 50% off and 85% right in sign). RPBE met it. Trends between faces are barely tested. No measured case had a halogen, a precursor or a large ligand, or was on Mo or a silicide.", "A random 162 steps were searched again on PET-MAD alone, about three times as hard and from another seed. In rev-vdW-DF2 its top was over 0.1 eV lower (about 14% of a typical barrier) in 24, and that much higher in 11. Only 10 of the lower ones were converged saddles that lead to the products, and those were at most 0.5 eV lower.", "As a test of the program alone, VASP made r²SCAN+rVV10 single points on the same structures for 1099 steps of smaller fragments without spin. Its barriers differed from our DFT code's by a mean 0.004 eV (0.6% of their mean size), and by at most 0.03."], "outcome": "The top is a saddle that was converged on DFT's forces, with a negative curvature along its mode. DFT relaxations from its two sides gave the structures before and after it. Those could stop at 0.05 eV/Å, so either may be a shelf and no true minimum.", "top_above_the_reactants_eV": {"rev-vdW-DF2": 2.12, "r²SCAN+rVV10": 2.22, "optB88-vdW": 2.12, "RPBE": 2.17, "range": "0.10 eV, 5% of their mean size (0.10 eV without RPBE)"}, "reaction_energy_eV": {"rev-vdW-DF2": 0.92, "r²SCAN+rVV10": 0.97, "optB88-vdW": 0.9, "RPBE": 1.08, "range": "0.18 eV, 19% of their mean size (0.07 eV without RPBE)", "signs": "agree"}, "rates": {"about": "By transition-state theory, at kT/h over the highest in free energy of the top and the two sides, with no tunnelling, diffusion or count of equivalent paths. Where two fragments meet, a constant is per site, and is to be multiplied by both coverages. The adsorbate's atoms vibrate harmonically on a rigid slab, with imaginary modes and those under 50 cm⁻¹ raised to that, which understates the entropy of what is loosely bound.", "°C": [200, 300, 400], "forward": {"rev-vdW-DF2_zero_point_change_to_the_top_eV": -0.1, "rev-vdW-DF2_prefactor_over_the_top_at_300_°C_per_s": "1.2e+13", "log10_rate_constant_per_s": {"rev-vdW-DF2": [-8.5, -4.7, -2.0], "r²SCAN+rVV10": [-9.6, -5.6, -2.7], "optB88-vdW": [-8.5, -4.7, -2.0], "RPBE": [-9.1, -5.1, -2.4], "range": [1.1, 0.9, 0.7], "range_without_RPBE": [1.1, 0.9, 0.7]}}, "backward": {"rev-vdW-DF2_zero_point_change_to_the_top_eV": -0.03, "rev-vdW-DF2_prefactor_over_the_top_at_300_°C_per_s": "2.0e+13", "log10_rate_constant_per_s": {"rev-vdW-DF2": [0.7, 3.0, 4.6], "r²SCAN+rVV10": [0.3, 2.6, 4.2], "optB88-vdW": [0.5, 2.8, 4.4], "RPBE": [1.9, 4.0, 5.4], "range": [1.6, 1.4, 1.2], "range_without_RPBE": [0.4, 0.4, 0.4]}}}, "in_rev-vdW-DF2": {"apart": {"CH3C*": "C to 2 Co and 2 Si", "CH3*": "C to 1 Co and 1 Si; H to 1 Co", "C*": "C to 3 Co and 2 Si"}, "along_the_path": {"before": {"eV_against_the_top_on_the_structures_mesh": -2.12, "parting_C1–C2_Å": 1.52, "bonded": "C to 2 Co and 2 Si"}, "top": {"eV_against_the_top_on_the_structures_mesh": 0.0, "parting_C1–C2_Å": 2.19, "bonded": "C to 2 Co and 2 Si; C to 1 Co"}, "after": {"eV_against_the_top_on_the_structures_mesh": -0.53, "parting_C1–C2_Å": 2.99, "bonded": "C to 2 Co and 2 Si; C to 1 Co"}}, "at_the_top": {"bonds_to_the_slab_Å": {"C1–Si(s)": [1.79, 1.86], "C1–Co(s)": [1.92, 2.11], "C2–Co(s)": [2.11]}, "own_bonds_Å": {"C2–H3": 1.09, "C2–H4": 1.09, "C2–H5": 1.1}, "bader_charge_e": -1.76, "bader_charges_e": {"C1": -1.68, "C2": -0.18, "H3": 0.02, "H4": 0.03, "H5": 0.04}, "work_function_eV": {"clean": 4.79, "with_it": 4.66}, "d_band_centre_of_the_bonded_atoms_when_clean_eV": -1.2, "largest_move_of_a_slab_atom_Å": 0.43, "wavenumbers_cm-1": "470i 91 156 252 329 453 595 748 806 1100 1355 1392 2912 3031 3084", "structure_Å": "C1 0.00 0.00 0.44; C2 1.40 0.15 2.11; H3 0.93 1.05 2.53; H4 0.97 -0.76 2.55; H5 2.49 0.17 2.26; Co(s) -1.72 -0.27 -0.75; Si(s) 0.32 -1.37 -0.78; Si(s) -0.34 1.73 0.11; Co(s) 1.87 0.21 0.06"}}, "notes_on_the_results": {"doubts": ["C* moves an atom of the slab by 0.83 Å, so it doesn't simply lie on the face as that was cut."]}, "run_times": ["a search for a fragment's poses with the learned potential PET-MAD (101 atoms): 328 s on 16 vCPUs (AMD EPYC).", "a search for a step's saddles with the learned potential PET-MAD (101 atoms): 1,621 s on 16 vCPUs (AMD EPYC).", "rev-vdW-DF2 search for a saddle and its ends in our DFT code, with the learned potential PET-MAD choosing the steps, 2 runs (101 atoms): 552 to 702 s each on 16 vCPUs (AMD EPYC).", "rev-vdW-DF2 relaxation of a slab in our DFT code (96 atoms): 26 s on 16 vCPUs (AMD EPYC).", "rev-vdW-DF2 single point on a slab in our DFT code, with a search for lower electronic states, 3 runs (96 to 101 atoms): 20 to 607 s each on 16 vCPUs (AMD EPYC).", "r²SCAN+rVV10 single point on a slab in our DFT code, with a search for lower electronic states, 2 runs (96 to 101 atoms): 140 to 230 s each on 16 vCPUs (AMD EPYC).", "optB88-vdW single point on a slab in our DFT code, with a search for lower electronic states, 2 runs (96 to 101 atoms): 38 to 88 s each on 16 vCPUs (AMD EPYC).", "RPBE single point on a slab in our DFT code, with a search for lower electronic states, 2 runs (96 to 101 atoms): 33 to 57 s each on 16 vCPUs (AMD EPYC).", "searches for saddles and their ends with a learned potential, and not DFT (101 atoms): 42 s on one shared H100.", "rev-vdW-DF2 force constants of an adsorbate by finite differences in our DFT code (101 atoms): 646 s on 16 vCPUs (AMD EPYC)."]}